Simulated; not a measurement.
{"formula": "Fe2CoAlC", "space_group": "P4/mmm", "property": "magnetocrystalline anisotropy and orbital moments", "method": {"name": "r²SCAN with spin–orbit coupling, in the projected form, by second variation, summed by tetrahedra, without the spins' canting", "program": "dft", "known_error": "On 20 ferromagnetic metals in our tests, given their measured structures and orders, it had the measured easy direction for 16 and the anisotropy constant within a factor of two for 10, but another order can reverse its sign. r²SCAN has no unique form for spins that can tilt. On 60 random magnets with small cells, in the DFT code but with smearing, older PAW data and coarser k-meshes, the spin–orbit part in its multicollinear form, which we trust less, differed from the projected form's by a median of 21%, and had the other sign for 6."}, "notes": ["The anisotropy is for 0 K, and includes the dipolar energy. We haven't tested the orbital moments against measurements.", "The remaining notes are on the crystal's structure and ground state.", "r²SCAN puts the magnetic metals Cr, Fe and Co too low in energy beside many of their compounds, so one that has been made can seem unstable, most of all where that element is among its competing phases.", "r²SCAN can give a metal moments that are too large, or that the real one lacks, and can choose the wrong order."], "caution": "The crystal's structure or ground state is in some doubt; see the notes after the results.", "structure": {"cell": {"a": 3.789, "c": 3.77}, "sites": [["Fe", "2e", 0, 0.5, 0.5], ["Co", "1a", 0, 0, 0], ["Al", "1c", 0.5, 0.5, 0], ["C", "1b", 0, 0, 0.5]], "relaxed_in": "r²SCAN", "starting_structure": "a calculated one from the Alexandria database"}, "values": {"anisotropy_constant_MJ_per_m3": 0.66, "anisotropy_energy_meV_per_magnetic_atom": 0.074, "easy_axis": "[1 1 −0.35]", "hard_axis": "[1 −1 0]", "direction_is_clear_of_the_k_point_error": true, "orbital_moments_μB": {"spins along [1 1 −0.35]": {"Fe": 0.05, "Co": 0.057}, "spins along [0.17 0.17 1]": {"Fe": 0.033, "Co": 0.067}}}, "ground_state": {"method": "r²SCAN", "program": "dft", "energy_above_hull_meV_per_atom": 200, "magnetic_order": "antiferromagnetic", "kind_of_order_is_decided_in_this_method": false}, "notes_on_the_results": {"notes": ["In the calculated order, spins are opposed in half of the Co–Fe pairs at 2.67 Å and in half of the Fe–Fe pairs at 2.68 Å. The real crystal's pattern can be another.", "Spin–orbit coupling is added to the collinear state by second variation. In r²SCAN the spin moments within atomic spheres are Fe ±1.95, Co ±1.24 μB. The magnetic atoms are taken to be those of Fe and Co.", "The easiest direction is [1 1 −0.35]. Spins along [0.17 0.17 1] cost 0.074 meV per magnetic atom more, and along [1 −1 0], the hardest, 0.097. The barrier between the first two is K = 0.66 MJ/m³, to within about 0.02 from the k-points and how they are summed. The order has less symmetry than the crystal, and these directions are for one of its domains.", "In meV per magnetic atom, the energy along [0.17 0.17 1] less that along [1 1 −0.35] is made of +0.105 from spin–orbit coupling in second variation with smearing, +0.001 from removing the smearing and −0.032 from the dipolar fields between the atoms (without a sample's shape). Half the change in each element's spin–orbit energy is Fe +0.081, Co +0.023, Al −0.001, C +0.001. That splits what two elements cause together equally between them, and would add up to the first part if second order were exact.", "Orbital moments are means over a site's atoms, projected on orthogonalised (Löwdin) atomic orbitals, in second variation, and positive where parallel to the atom's spin.", "The dipolar part is summed over the spin density of the run without spin–orbit coupling. It leaves out each atom's field on itself, taking an atom to be all the points that lie nearest to it.", "In its projected form, r²SCAN sees the spin density only along the direction that is being tested, so a tilt of the spins away from that direction has no exchange field. Symmetry lets the spins cant when they lie along some of these directions. The projected form leaves out the energy of that canting, which can exceed the whole anisotropy, and reverse its sign.", "The finest k-mesh has 2,744 points. The directions' energies are summed on it by tetrahedra, which have no smearing but converge more slowly with the k-mesh. The density, the spin and orbital moments and the elements' shares have a Gaussian smearing of 0.1 eV. The PAW data and the cutoff, of 561 eV, are the defaults of the DFT code.", "The remaining notes are on the crystal's structure and ground state.", "In its magnetic order, a distortion strains the crystal by up to 2.5%, which is averaged out in the structure that is given."]}, "run_times": {"this_property": ["r²SCAN single point (10 atoms, 7×7×7 k-mesh, spin-polarised): 74 s on 4 vCPUs (Intel Xeon).", "NumPy and SciPy, dipolar sum over the spin density: 8 s on 4 vCPUs (Intel Xeon).", "r²SCAN single point with force-theorem magnetic anisotropy, continued from the converged state (10 atoms, 7×7×7 k-mesh, 14×14×14 k-mesh for the non-self-consistent bands, spin-polarised): 14 min on 4 vCPUs (Intel Xeon).", "Together these used 61 vCPU-minutes."]}}